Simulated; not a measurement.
{"formula": "La2Ni2Zn", "space_group": "P4/mbm", "property": "relaxed structure and formation energy", "method": {"name": "r²SCAN", "program": "dft", "known_error": "On alloys and other crystals with few anions or none in our tests, it missed measured formation enthalpies by 0.05 eV per atom and volumes by 1.5% on average. Its competing phases and elements may have used any of our builds. Put on one zero, their energies agreed within 0.13 meV per atom in nine of ten, but about one magnetic run in fifty ended in another state."}, "notes": ["A learned potential took the relaxation's first steps, and DFT finished it. No distortion of lower symmetry was looked for, except any that an order of spins or orbitals brings, so the crystal may be unstable against one.", "The hull is built from a list of measured and predicted phases of these elements, in the same method. Most of those were relaxed by a learned potential and then loosely by DFT, which in a few left the potential's cell as it was.", "In our tests the cohesive energies of 22 transition metals missed by 0.4 eV per atom on average, and a compound carries its elements' errors in proportion.", "The states at the Fermi level are averaged over about 0.1 eV.", "The formation energy is relative to double hcp La, ferromagnetic fcc Ni and hcp Zn."], "structure": {"cell": {"a": 7.379, "c": 3.88}, "sites": [["La", "4g", 0.1821, 0.6821, 0], ["Ni", "4h", 0.3818, 0.8818, 0.5], ["Zn", "2b", 0, 0, 0.5]], "relaxed_in": "r²SCAN", "before_relaxation": {"source": "a calculated one from the Alexandria database", "space_group": "P4/mbm", "cell": {"a": 7.387, "c": 3.934}, "sites": [["La", "4g", 0.1805, 0.6805, 0], ["Ni", "4h", 0.3803, 0.8803, 0.5], ["Zn", "2b", 0, 0, 0.5]]}}, "values": {"formation_energy_eV_per_atom": -0.296, "energy_above_hull_meV_per_atom": 25, "cohesive_energy_eV_per_atom": 4.02, "band_gap_eV": 0.0, "states_at_fermi_level_per_eV_per_atom": 0.63, "unenhanced_sommerfeld_coefficient_mJ_per_K2_per_mol_of_atoms": 1.48, "density_g_per_cm3": 7.24, "volume_Å3_per_atom": 21.13, "magnetic_order": "none", "dimensions_of_bonding": 3, "is_polar": false, "nearest_neighbours_Å": {"Ni–Ni": 2.47, "La–Ni": 2.85, "Ni–Zn": 2.95}, "neighbours": {"La": "6 Ni (2 at 2.85 and 4 at 2.98 Å), 4 Zn at 3.33 Å and 7 La (1 at 3.80, 4 at 3.82 and 2 at 3.88 Å)", "Ni": "1 Ni at 2.47 Å, 6 La (2 at 2.85 and 4 at 2.98 Å) and 2 Zn at 2.95 Å", "Zn": "4 Ni at 2.95 Å and 8 La at 3.33 Å [distorted cuboctahedron]"}, "shortest_distances_of_other_pairs_Å": {"Zn–Zn": 3.88}, "lowest_mixture_of_other_formulas": [{"formula": "La3Ni4Zn2", "space_group": "C2/m", "share_of_atoms": 0.548, "formation_energy_eV_per_atom": -0.342, "structure_is_from": "OQMD"}, {"formula": "LaNi", "space_group": "Cmcm", "share_of_atoms": 0.243, "formation_energy_eV_per_atom": -0.264, "structure_is_from": "the Materials Project"}, {"formula": "La11Ni4Zn9", "space_group": "Cmmm", "share_of_atoms": 0.209, "formation_energy_eV_per_atom": -0.332, "structure_is_from": "Alexandria"}], "energy_above_that_mixture_meV_per_atom": 25}, "notes_on_the_results": {"notes": ["Another structure of this formula, one from the Materials Project in space group Immm, lies 22 meV per atom below the crystal. That structure has a formation energy of −0.318 eV per atom and 20.3 Å³ per atom, and is listed with 5 atoms in its primitive cell. On its own mesh of k-points, that structure's gap is zero in r²SCAN. The Materials Project or the COD lists a sample in that space group.", "The relaxed crystal is itself among the listed phases, one built by analogy with a form of La₂MgNi₂.", "No lower state came from starting with parallel or opposed spins."]}, "run_times": {"relaxation_and_ground_state": ["The learned potential PET-OMat, first guess at the structure, which DFT may not use (10 atoms): 11 s on 4 vCPUs (AMD EPYC).", "r²SCAN single point, 9 runs (10 atoms): from 9 s (160 k-points, light settings) to 43 s (160 k-points, spin-polarised, light settings) on 4 vCPUs (Intel Xeon), summing to 3.3 min.", "r²SCAN single point, 3 runs (20 atoms, 96 k-points, spin-polarised, light settings): 12 to 22 s each on 16 vCPUs (Intel Xeon), summing to 55 s.", "r²SCAN relaxation (10 atoms, 180 k-points, 5 steps): 43 s on 4 vCPUs (Intel Xeon).", "r²SCAN single point with band energies (10 atoms, 216 k-points, bands at 128 k-points): 15 s on 16 vCPUs (Intel Xeon).", "Together these used 35 vCPU-minutes."]}}